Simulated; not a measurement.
{"property": "adsorption energy", "adsorbate": "NMe3", "adsorbate_name": "trimethylamine", "adsorbate_formula": "C3H9N", "surface": "bare Ir(111)", "series": ["Adsorption of ammonia and the methylamines on bare Ir(111), changing the number of methyl groups", "Adsorption of NMe3 on the close-packed faces of bare metals, changing the metal"], "definition": "The energy of the slab with one adsorbate, less those of the relaxed clean slab and the free adsorbate, so that a negative one means binding. It has no zero-point, thermal or spin–orbit term.", "method": "Plane-wave PAW DFT, with a dipole correction and Gaussian smearing of 0.2 eV, extrapolated to none. r²SCAN+rVV10 relaxed the slabs at a cutoff of 570 eV with a shifted 2×2 mesh, and their energies are single points with a shifted 3×3 mesh. rev-vdW-DF2 and vdW-DF2 each relaxed the lowest structure and its references again, with no search of its own (so a looser form may be lower in it) and with the slab scaled to its own lattice, at 510 eV (570 for vdW-DF2). The free adsorbate is in a box, at Γ with 0.01 eV of smearing, relaxed from a conformer that the learned potential OrbMol chose. The DFT code's cutoffs are the middle of a smooth edge, and its single points have its search for lower electronic states. The slab's runs have no spin.", "slab": "The slab was cut from the bulk crystal, with 4 atomic layers. The lowest 2 are held at the bulk's places. Its cell has 64 Ir, and one adsorbate on one side, which is 0.98 per nm².", "search": "The learned potential PET-MAD with D3 and another learned potential proposed poses from 240 starts and 48 further moves. DFT took a few steps in 6 trials, and went on to relax 2. The search was for the whole molecule, and didn't look for its reactions, whose products may lie much lower. Starts were put in contact, so a barrier may lie between the gas and a structure here.", "known_errors": "Against 16 measured energies of NH₃ and small organic molecules on Cu, Ag, Au and Pt, r²SCAN+rVV10 failed our check. It missed them by 0.22 eV on average (31% of their mean), always binding too strongly, and changes between like cases by 0.22 eV (42%). The other methods' errors in the energies were 11% in rev-vdW-DF2, 34% in vdW-DF2 and 55% in RPBE (4 cases). Against the RPA on its own structures, on Cu, Ru, Mo and TiN, r²SCAN+rVV10 bound molecules more strongly by 0.42 eV on average (44%, in 38 cases), and atoms and radicals by 0.45 eV (12%, in 17). rev-vdW-DF2 did so by 21% and 13%. In 70 random cases, two searches that were at least as thorough as this one differed by over 0.05 eV in five (by up to 1.2 eV, or about 50%), and in a sixth only one of them found a minimum with the molecule whole. So a lower structure is missed in a few per cent or more. In 25 cases, 1.3 to 2 times the area moved the energy by 0.02 eV on average (1%), and 0.19 at most. On ten metallic faces two more held layers moved CO's and O's energies by 0.06 eV on average (2%), and by 0.13 at most. ", "adsorption_energy_eV": {"r²SCAN+rVV10": -1.63, "rev-vdW-DF2": -1.37}, "log10_of_the_desorption_rate_per_s": {"about": "Only an estimate, which takes the binding energy for the barrier. Its prefactor of 1e16 per second is assumed, and could be off by two or three powers of ten. Each 0.1 eV of error in the energy is about another, and r²SCAN+rVV10 mostly binds too strongly, so the true rate is probably higher, and may lie outside the range. A reaction may come first.", "150 °C": {"r²SCAN+rVV10": -3, "range_over_the_functionals": [-3, 4]}, "300 °C": {"r²SCAN+rVV10": 2, "range_over_the_functionals": [2, 7]}}, "in_r²SCAN+rVV10": {"geometry": {"about": "A bond here is a distance within 0.4 Å of the sum of two covalent radii, or 0.3 Å with H.", "binding": "Its N is bonded to 1 Ir of the surface.", "bonds_to_the_surface": {"adsorbate N (which had bonds to 3 C) to surface Ir": {"ang": [2.25], "bond_index_ICOBI": [0.35]}}, "height_of_its_lowest_N_over_the_outermost_Ir_ang": 2.39, "its_most_changed_bonds_free_and_adsorbed_ang": {"C–N": [[1.449, 1.481], [1.449, 1.481], [1.45, 1.481]], "C–H": [[1.106, 1.096], [1.106, 1.097], [1.106, 1.097], [1.091, 1.092]]}, "angles_free_and_adsorbed_deg": {"at its bonded N": [[110.8, 110.8, 110.8], [107.3, 107.3, 107.3]]}, "largest_move_in_the_slab_but_for_H_ang": {"Ir": 0.14}, "shortest_distance_to_its_periodic_images_ang": 6.65}, "parts_of_the_energy_eV": {"straining_the_slab": 0.13, "straining_the_adsorbate": 0.08, "joining_the_two_in_those_shapes": -1.84}, "rVV10's_term_within_the_whole_eV": -0.54, "bader_charges_e": {"net_on_the_adsorbate's_atoms": 0.19, "at_its_closest_bonds_before_and_after": {"adsorbate N (which had bonds to 3 C)": [-1.03, -0.99], "surface Ir": [-0.07, 0.11]}}, "dipole_of_the_free_adsorbate_debye": 0.49, "work_function_clean_and_covered_eV": [5.63, 4.25], "d_band_centre_of_the_clean_site_from_the_fermi_level_eV": {"Ir": -2.32}, "other_relaxed_structures": [{"binding": "Its H is near enough to the surface's Ir for a long or partial bond.", "closest_bonds": ["adsorbate H (which had bonds to 1 C) to surface Ir, 2.03 Å"], "energy_from_the_same_zero_eV": -0.96}], "structure": {"about": "In Å, from the slab's nearest atom, with z along the outward normal.", "cell_ang": [[10.844, 0.0, 0.0], [-5.422, 9.391, 0.0], [0.0, 0.0, 28.0]], "adsorbate": ["C -0.05 -1.37 2.79", "N 0.00 0.00 2.25", "C -1.18 0.73 2.79", "C 1.21 0.65 2.79", "H -0.95 -1.88 2.44", "H 0.83 -1.93 2.45", "H -0.05 -1.33 3.89", "H -1.16 1.76 2.44", "H -1.13 0.71 3.89", "H -2.09 0.25 2.45", "H 2.10 0.12 2.45", "H 1.17 0.63 3.89", "H 1.26 1.69 2.45"], "nearest_atoms_of_the_slab": ["Ir 0.00 0.00 0.00", "Ir -1.36 2.37 -0.15", "Ir -1.37 -2.36 -0.15", "Ir 2.73 0.00 -0.15", "Ir 1.36 2.37 -0.15", "Ir -2.74 -0.01 -0.15", "Ir 1.37 -2.36 -0.15", "Ir 4.07 2.35 -0.14", "Ir -4.07 2.35 -0.14", "Ir 0.00 -4.70 -0.14"]}}, "as_the_other_functionals_relaxed_it": {"rev-vdW-DF2": {"lattice_longer_by_percent": 0.6, "bond_from_its_N_to_Ir_ang": 2.28}, "vdW-DF2": {"lattice_longer_by_percent": 4.0, "bond_from_its_N_to_Ir_ang": 2.44}}, "orbital_levels_from_the_vacuum_eV": {"about": "An empty level within 1.2 eV of the vacuum is left out.", "r²SCAN+rVV10": {"free_adsorbate": {"highest_filled": -5.11}}}, "runs_below": "They are those on the slab with its adsorbate, and any that ran out of memory. The references' had like inputs, and are left out with their warnings. The first steps were stopped after six on purpose, which the DFT code can call a failure.", "run_times": ["relaxations with a learned potential, and not DFT (77 atoms): 15 s on one shared H100.", "search for poses with the learned potential PET-MAD-S 1.6.0 and D3 (77 atoms): 878 s on 16 vCPUs (AMD EPYC).", "r²SCAN+rVV10 first steps from several poses in the DFT code, 2 runs (77 atoms): 383 to 979 s each on 8 vCPUs (AMD EPYC).", "r²SCAN+rVV10 relaxation (77 atoms): 77 s on 8 vCPUs (AMD EPYC).", "r²SCAN+rVV10 single point, 2 runs (77 atoms): 373 to 637 s each on 8 vCPUs (AMD EPYC).", "rev-vdW-DF2 relaxation (77 atoms): 228 s on 8 vCPUs (AMD EPYC).", "rev-vdW-DF2 single point (77 atoms): 115 s on 8 vCPUs (AMD EPYC).", "vdW-DF2 relaxation (77 atoms): 692 s on 8 vCPUs (Intel Xeon).", "vdW-DF2 single point (77 atoms): 132 s on 8 vCPUs (AMD EPYC)."]}